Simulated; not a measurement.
{"material": "amorphous Zn₇₈In₂₂ oxide", "nominal_atomic_percent": {"In": 10.43, "O": 52.61, "Zn": 36.97}, "how_its_cells_were_made": "The learned potential PET-MAD-S 1.6 cooled 6 melts of about 97 atoms (starting temperature 2900 to 3300 K) at 66 to 190 K/ps, with its pressure corrected to DFT's, to 45% of their starting temperature, and then to 300 K in a few ps. VASP, in r²SCAN+rVV10 without spin, then relaxed each glass's atoms and volume at 0 K. Springs kept the hot anions from pairing. So fast a quench leaves more disorder than a real glass has, and the composition may really crystallise or unmix.", "cell": "Number 1 of 6. One cell's values scatter about the glass's.", "atoms_in_the_cell": {"In": 10, "O": 52, "Zn": 37}, "structure": {"method": "A learned potential's quench, last relaxed in r²SCAN+rVV10 by our DFT code.", "cubic_cell_side_angstrom": 10.76, "positions_angstrom": {"In": [[10.12, 9.32, 7.72], [6.95, 9.18, 7.01], [0.96, 1.34, 9.16], [9.2, 4.0, 8.64], [1.42, 4.54, 10.02], [3.02, 8.67, 3.37], [8.26, 10.41, 4.21], [10.32, 2.95, 3.83], [4.67, 10.27, 9.85], [4.75, 1.65, 2.15]], "O": [[4.99, 9.58, 7.76], [8.13, 6.02, 1.73], [10.65, 2.99, 10.08], [5.8, 2.91, 0.88], [7.33, 8.59, 3.33], [4.01, 3.35, 3.25], [3.05, 6.83, 6.72], [0.43, 5.75, 0.82], [6.15, 5.53, 4.03], [10.64, 5.65, 8.91], [1.4, 9.43, 4.62], [8.66, 1.09, 0.11], [3.07, 4.26, 6.09], [10.45, 7.49, 3.27], [0.58, 0.06, 0.04], [6.81, 0.01, 5.73], [8.93, 1.56, 4.86], [3.65, 0.83, 0.52], [10.45, 3.54, 6.99], [2.22, 2.96, 8.57], [5.97, 3.18, 6.07], [6.39, 9.88, 0.2], [3.58, 8.65, 10.44], [6.31, 7.08, 9.68], [2.9, 6.53, 3.39], [4.66, 8.74, 4.66], [0.93, 1.89, 2.3], [8.09, 5.26, 7.24], [8.19, 9.58, 8.62], [3.4, 0.17, 3.17], [2.49, 10.75, 8.72], [1.05, 4.47, 3.61], [2.89, 3.63, 0.51], [10.2, 0.6, 7.95], [8.83, 4.4, 4.67], [9.16, 8.29, 0.36], [0.96, 1.93, 5.27], [3.82, 1.1, 5.65], [5.27, 4.59, 8.76], [4.99, 5.85, 1.05], [9.48, 10.33, 2.57], [4.96, 1.44, 8.82], [1.79, 9.08, 1.72], [9.04, 3.25, 2.08], [7.87, 2.3, 7.96], [9.19, 9.08, 5.88], [6.24, 7.31, 6.48], [0.61, 8.3, 8.93], [2.78, 5.95, 9.28], [8.06, 4.34, 10.37], [0.49, 6.49, 6.09], [6.27, 0.54, 3.11]], "Zn": [[10.74, 8.05, 5.11], [4.24, 2.99, 5.18], [9.82, 5.25, 6.11], [4.29, 8.17, 6.63], [9.54, 10.18, 0.61], [0.99, 6.17, 2.63], [2.22, 5.78, 5.13], [2.03, 0.33, 1.57], [8.8, 7.73, 2.31], [10.28, 1.97, 0.97], [7.47, 8.52, 10.15], [4.49, 5.3, 2.88], [3.83, 0.51, 7.41], [6.58, 6.08, 8.09], [7.82, 4.81, 3.13], [7.62, 2.63, 0.65], [4.72, 4.25, 10.73], [3.52, 2.21, 9.9], [10.4, 7.07, 10.25], [1.42, 6.77, 7.9], [8.37, 0.8, 9.01], [2.2, 3.42, 2.4], [1.6, 3.21, 6.67], [7.03, 4.75, 5.66], [6.85, 5.8, 0.31], [1.83, 9.31, 10.17], [2.12, 0.57, 4.66], [9.51, 4.8, 0.93], [5.99, 2.91, 8.12], [3.72, 5.17, 7.7], [0.31, 9.38, 2.87], [6.49, 9.74, 2.01], [6.16, 7.43, 4.43], [5.07, 10.71, 4.63], [7.37, 1.89, 6.0], [10.11, 1.68, 6.39], [4.2, 6.92, 10.33]]}}, "density": {"method": "The volume that VASP's r²SCAN+rVV10 gave after the learned potential's quench.", "known_error": "It was 4% from the measured density (root mean square) in 45 oxide glasses and dense films.", "g_per_cm3": 5.86}, "thermal_conductivity": {"method": "Calculated by the harmonic theory of Allen and Feldman, in r²SCAN+rVV10 without spin, by our plane-wave PAW DFT code. That relaxed the cell's atoms again at its volume, to 0.003 eV/Å, and found its force constants by perturbation theory, at 500 eV and Γ. They were interpolated to 4×4×4 wavevectors, with the long-ranged forces of the Born charges. A mode's diffusivity sums its couplings to the others by the heat flux, and we gave that sum's delta function a Gaussian's standard deviation of 0.93 meV, which is four spacings of the lower half of the modes. The modes have Bose–Einstein statistics, and the structure is frozen at every temperature. Anharmonicity, the long free paths of sound waves, any electrons' heat and a film's interfaces are left out.", "known_error": "It usually reads low, and it failed its check on films. For about 55 bulk oxide glasses at room temperature, it gave a median 0.8 of the measured value, and 0.65 to 1.1 for eight in ten. About a quarter of those were measured as diffusivities, which we multiplied by our own heat capacities. For 19 oxide and nitride films the median was 0.8 too, but that range was 0.5 to 1.6, and it predicted the changes between one laboratory's films no better than assuming none. In–Zn and In–Ga–Zn oxides read 0.45 to 0.75, and no oxide of Hf or Zr could be checked. Other temperatures are nearly unchecked, and the cold values can be much lower still, as Si₃N₄'s was at 100 K.", "cautions": ["Some of these results are doubtful; see the notes after them."], "at_300_k_w_per_m_k": 0.781, "along_x_y_and_z_at_300_k_w_per_m_k": [0.801, 0.763, 0.779], "by_temperature_w_per_m_k": {"100 K": 0.472, "150 K": 0.601, "200 K": 0.687, "250 K": 0.743, "300 K": 0.781, "400 K": 0.825, "500 K": 0.849, "600 K": 0.863}, "notes_on_the_results": {"cautions": ["In this cell, the Bragg reflections are near or over our limit for a glass, so there may be some crystalline order."]}}, "dielectric_response": {"method": "Perturbation theory in r²SCAN+rVV10 by our DFT code, on a shifted 2×2×2 mesh, with the ions' part from the harmonic modes at Γ. One soft mode can dominate that part in a cell.", "known_error": "These weren't themselves checked against measurements. In 356 oxide cells both constants were a median 2% above those of a method in VASP, whose static constant erred by about 25% against measured oxides. That one was 1.6 to 1.8 times too high for five of nine films with much La or Zr, and only 0.4 to 0.6 of the four highest measured constants, those of Nb₂O₅, SrTa₂O₆, LaLuO₃ and a bismuth borate.", "electronic_dielectric_constant": 4.44, "static_dielectric_constant": 12.8, "mean_born_charges_e": {"In": 3.15, "O": -2.09, "Zn": 2.09}}, "notes_on_the_results": {"remarks": ["1 of the 6 melts showed Bragg peaks at first, and ended amorphous only when cooled again, faster."]}, "run_times": ["r²SCAN+rVV10 relaxation, perturbation theory with a field and Allen–Feldman sums in our DFT code (99 atoms): 657 s on 16 vCPUs (AMD EPYC)."]}